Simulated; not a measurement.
{"property": "how strain changes a hop's barrier", "host": "diamond", "formula": "C", "defect": "an interstitial Ni", "symbol": "Ni_i", "method": "Plane-wave PAW DFT, in a supercell of 256 sites with one k-point away from Γ, Gaussian smearing of 0.01 eV and no symmetry, at 0 K and without vibrations, dispersion or spin–orbit coupling. The starts are the lowest form and the highest saddle of the lowest path for long-range travel that a search with elastic bands had found in r²SCAN, without strain and with an older build. r²SCAN relaxed the atoms to 0.005 eV/Å without strain, and to 0.01 at each strain of the series. The saddle, to twice those forces, came from a minimum-mode search that tested its curvature and order once but not its ends, and was mostly followed by relaxations across that mode and our own Newton steps along it. HSE06 and PBEsol each moved the atoms again, without strain. Each method has its own lattice and elastic constants, and its cutoff's middle is 570 eV in r²SCAN, 390 eV in HSE06 and 390 eV in PBEsol. Each relaxed cell was searched for lower electronic states. A strained one starts from the unstrained structure and magnetic order, so another form may come lower under strain. Dipoles come from the stress less the perfect supercell's, averaged over the defect's own symmetry.", "known_error": "This kind missed its check against measurements. The main methods missed five measured migration volumes, all small, by 93% of their mean size on average. Only one was in a host with a gap, germanium, where r²SCAN has the right sign but over twice the size. No saddle's anisotropy was checked. A migration volume can depend on the supercell's size, mostly in oxides and Ge. In r²SCAN a larger supercell changed 13 of 77 migration volumes by over 10% and 0.5 Å³, with a median of 19% among those. Ten of them were among the 32 in oxides, and two among the five in Ge.", "definitions": "Strain and stress are positive in tension. The conventional cell's a lies along x and its b in the plane of x and y, and tensors are listed as xx, yy, zz, yz, xz and xy. The elastic dipole is minus the formation energy's slope in the strain, with the atoms' chemical potentials fixed. The relaxation volume is that energy's slope in the pressure, where 1 Å³ is 6.24 meV/GPa. It's the crystal's change of volume at a fixed number of sites. An atom's listed neighbours are only its nearest, and may leave out bonds that are over about a tenth longer. The barrier is the saddle's energy over the lowest form's, which needn't lie beside it, and leaves out the defect's formation. The migration dipole is the saddle's less the mean over the lowest form's orientations, and a positive migration volume means that pressure raises the barrier. Under biaxial strain the crystal is a film on the named plane with a free face, and under uniaxial stress a bar along the named direction with free sides, both by linear elasticity. Slopes are for the printed orientation under each equivalent plane or direction. The series takes at each sign the one that lowers the energy most, as if the defect could turn, and does so for the form and the saddle separately, so it gives the easiest copy of this hop, which needn't be enough for long-range travel. The barrier's slopes hold only while a strain splits the lowest form's orientations by less than kT.", "notes": ["This charge needn't be the stable one at a given Fermi level."], "host_crystal": {"space_group": "Fd-3m", "a_b_c_Å": {"r²SCAN": [3.56, 3.56, 3.56], "HSE06": [3.545, 3.545, 3.545], "PBEsol": [3.554, 3.554, 3.554]}, "volume_per_atom_Å3": {"r²SCAN": 5.64, "HSE06": 5.57, "PBEsol": 5.61}, "bulk_modulus_GPa": {"r²SCAN": 451, "HSE06": 471, "PBEsol": 451}, "elastic_constants_in_r²SCAN_GPa": {"C11": 1114, "C12": 120, "C44": 588}, "band_gap_eV": {"r²SCAN": 4.36, "HSE06": 5.33, "PBEsol": 4.03}, "gap_under_pressure_meV_per_GPa": {"r²SCAN": 5.2, "HSE06": 5.3, "PBEsol": 5.0}}, "lowest_form": {"charge": 0, "net_spin_μB": 0, "structure_in_r²SCAN": {"point_group_within_0.04_Å": "3", "in_words": "One Ni lies between the sites, with 6 C at 1.73 to 1.76 Å and 1 C at 2.15 Å. The host's other largest moves are C by 0.33 Å, C by 0.33 Å, C by 0.33 Å and C by 0.31 Å.", "nearest_atoms_Å": ["Ni 0.00 0.00 0.00", "C 1.49 -0.46 -0.75", "C -0.75 1.49 -0.46", "C -0.46 -0.75 1.49", "C -1.65 0.55 0.28", "C 0.55 0.28 -1.65", "C 0.28 -1.65 0.55", "C 1.24 1.24 1.24"]}, "Bader_charges_and_volumes_in_r²SCAN": "Ni +0.61 e and 6.2 Å³", "elastic_dipole_eV": {"r²SCAN": [44.4, 44.4, 44.4, -9.2, -9.2, -9.2], "HSE06": [45.2, 45.2, 45.2, -9.8, -9.8, -9.8], "PBEsol": [43.0, 43.0, 43.0, -8.5, -8.5, -8.5]}, "relaxation_volume_Å3": {"r²SCAN": 15.8, "HSE06": 15.4, "PBEsol": 15.3}}, "saddle": {"charge": 0, "net_spin_μB": 0, "structure_in_r²SCAN": {"point_group_within_0.04_Å": "m", "in_words": "One Ni lies between the sites, with 9 C at 1.66 to 1.96 Å and 1 C at 2.14 Å. One C has 3 C at 1.41 to 1.56 Å and 1 Ni at 1.66 Å, and lies 0.40 Å from a site of C, which in the perfect crystal has 4 neighbours at a mean 1.54 Å.", "nearest_atoms_Å": ["C -0.27 0.55 0.55", "Ni 0.27 -0.55 -0.55", "C -1.29 1.25 1.25", "C 0.55 -0.53 1.32", "C 0.55 1.32 -0.53", "C -0.47 -1.65 -1.65", "C -1.44 -0.75 -0.75", "C 1.53 0.30 -1.56", "C 1.53 -1.56 0.30", "C 0.54 -0.63 -2.49", "C 0.54 -2.49 -0.63", "C 2.41 -0.62 -0.62"]}, "Bader_charges_and_volumes_in_r²SCAN": "Ni +0.59 e and 6.0 Å³; C -0.19 e and 5.8 Å³", "elastic_dipole_eV": {"r²SCAN": [39.7, 40.4, 40.4, 15.7, 5.5, 5.5], "HSE06": [39.4, 40.9, 40.9, 15.2, 7.7, 7.7], "PBEsol": [38.8, 39.2, 39.2, 13.8, 5.3, 5.3]}, "relaxation_volume_Å3": {"r²SCAN": 14.2, "HSE06": 13.8, "PBEsol": 13.9}}, "hop": {"largest_moves_between_its_ends": "Ni by (0.0, 0.7, -0.7) Å", "barrier_eV": {"r²SCAN": 0.42, "HSE06": 0.43, "PBEsol": 0.28}, "migration_dipole_eV": {"r²SCAN": [-4.8, -4.1, -4.1, 15.7, 5.5, 5.5], "HSE06": [-5.7, -4.3, -4.3, 15.2, 7.7, 7.7], "PBEsol": [-4.2, -3.8, -3.8, 13.8, 5.3, 5.3]}, "migration_volume_Å3": {"r²SCAN": -1.5, "HSE06": -1.6, "PBEsol": -1.4}, "slopes_of_the_barrier": {"meV_per_%_of_biaxial_strain": {"(0 0 1), (0 1 0)": {"r²SCAN": 79, "HSE06": 90, "PBEsol": 70}, "(1 0 0)": {"r²SCAN": 71, "HSE06": 71, "PBEsol": 64}}, "meV_per_%_of_strain_under_uniaxial_stress": {"[1 1 0], [1 0 1]": {"r²SCAN": -17, "HSE06": -33, "PBEsol": -19}, "[1 -1 0], [1 0 -1]": {"r²SCAN": 95, "HSE06": 122, "PBEsol": 88}, "[0 1 1]": {"r²SCAN": -124, "HSE06": -118, "PBEsol": -108}, "[0 1 -1]": {"r²SCAN": 194, "HSE06": 189, "PBEsol": 172}}}, "classical_rates_with_an_assumed_prefactor_of_1e13_per_s": {"at_400_°C": {"log10_of_hops_per_s": {"r²SCAN": 9.9, "HSE06": 9.8, "PBEsol": 10.9}, "factor_at_1_GPa_of_pressure": {"r²SCAN": 1.2, "HSE06": 1.2, "PBEsol": 1.2}, "range_of_the_methods_in_decades": 1.1}, "at_1000_°C": "A method's barrier is under 3 kT, so such a rate doesn't apply."}}, "agreement_of_the_methods": "Each of the defect's volumes and slopes has 3 methods. Of the 9 that aren't close to zero, they agree on every sign, and their range is a median 13% of the largest size.", "series_in_r²SCAN": {"hydrostatic_pressure": {"volume_change_%": [-1.5, 0.0, 1.5], "pressure_GPa": [6.98, 0.0, -6.57], "lowest_form": {"change_in_formation_energy_meV": [675, 0, -658], "mean_distance_from_Ni_to_its_6_nearest_C_Å": [1.737, 1.744, 1.751]}, "saddle": {"change_in_formation_energy_meV": [610, 0, -594], "mean_distance_from_Ni_to_its_5_nearest_C_Å": [1.745, 1.753, 1.762]}, "barrier_eV": [0.352, 0.417, 0.481]}, "biaxial_strain_on_(0 0 1)_unless_another_is_named": {"strain_%": [-2.0, -1.0, 0.0, 1.0, 2.0], "stress_GPa": [-26.09, -12.55, 0.0, 11.63, 22.39], "volume_change_per_unit_strain": 1.78, "lowest_form": {"change_in_formation_energy_meV": [1618, 801, 0, -785, -1555], "mean_distance_from_Ni_to_its_6_nearest_C_Å": [1.728, 1.736, 1.744, 1.753, 1.762]}, "saddle": {"plane": ["(0 0 1)", "(0 0 1)", null, "(1 0 0)", "(1 0 0)"], "change_in_formation_energy_meV": [1454, 720, 0, -713, -1416], "mean_distance_from_Ni_to_its_5_nearest_C_Å": [1.732, 1.742, 1.753, 1.763, 1.777]}, "barrier_eV": [0.252, 0.336, 0.417, 0.488, 0.556]}, "uniaxial_stress_along_[1 1 0]_unless_another_is_named": {"strain_%": [-1.0, 0.0, 1.0], "stress_GPa": [-12.31, 0.0, 11.54], "volume_change_per_unit_strain": 0.88, "lowest_form": {"direction": ["[1 1 0]", null, "[1 -1 0]"], "change_in_formation_energy_meV": [282, 0, -506], "mean_distance_from_Ni_to_its_6_nearest_C_Å": [1.741, 1.744, 1.75]}, "saddle": {"direction": ["[0 1 -1]", null, "[0 1 1]"], "change_in_formation_energy_meV": [184, 0, -542], "mean_distance_from_Ni_to_its_5_nearest_C_Å": [1.757, 1.753, 1.77]}, "barrier_eV": [0.318, 0.417, 0.381]}}, "run_times": ["r²SCAN relaxation and search for lower states of the perfect supercell, in the DFT code (256 atoms): 198 s on 8 vCPUs (AMD EPYC).", "r²SCAN relaxation and search for lower states, in the DFT code (257 atoms): 195 s on 8 vCPUs (AMD EPYC).", "r²SCAN relaxations and searches for lower states under strain of the perfect supercell, in the DFT code, 7 runs (256 atoms): 145 to 278 s each on 8 vCPUs (AMD EPYC, Intel Xeon).", "r²SCAN relaxations and searches for lower states under strain, in the DFT code (257 atoms): 2,747 s on 8 vCPUs (Intel Xeon).", "r²SCAN saddle search and search for lower states, in the DFT code (257 atoms): 1,481 s on 8 vCPUs (Intel Xeon).", "r²SCAN saddle searches and searches for lower states under strain, in the DFT code (257 atoms): 3,498 s on 8 vCPUs (Intel Xeon).", "HSE06 relaxation and search for lower states of the perfect supercell, in the DFT code (256 atoms): 571 s on 8 vCPUs (AMD EPYC).", "HSE06 relaxation and search for lower states, in the DFT code (257 atoms): 26 s on one H200.", "HSE06 saddle search and search for lower states, in the DFT code (257 atoms): 33 s on one H200.", "PBEsol relaxation and search for lower states of the perfect supercell, in the DFT code (256 atoms): 39 s on 8 vCPUs (AMD EPYC).", "PBEsol relaxation and search for lower states, in the DFT code (257 atoms): 147 s on 8 vCPUs (Intel Xeon).", "PBEsol saddle search and search for lower states, in the DFT code (257 atoms): 154 s on 8 vCPUs (Intel Xeon)."]}